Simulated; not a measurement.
{"series": "dissociative adsorption, as the reaction changes (crystal: Si; face: (001)-2×1; cover of the other sites: none; top layers: with its top layer of Ge; at the two atoms of one dimer (bare Ge and bare Ge))", "what_changes": "the reaction", "about": "These values are gathered from the members' own records, and the series may have further members that aren't given here. A pair of members is compared in the methods that have both. The methods disagree on it if two put it in opposite orders, each by more than any stated margin, and it's otherwise too close to tell if one is within that margin. Signs are counted likewise. A percentage is null where the mean size is within the margin. Agreement between methods doesn't show that they're right.", "quantities": [{"quantity": "the barrier from the lowest earlier minimum on the surface to the saddle, in eV", "methods_and_checks": ["Plane-wave PAW DFT on slabs in the DFT code, with no zero-point terms. A learned potential proposed the structures, r²SCAN+rVV10 converged them, and any other method is a single point on those. This sort of step missed our check against measurements. Against 3 measured activation energies of hydrides' and HCl's sticking on Si(001) and Ge(001), with zero-point terms added and the lowest of our mechanisms for each, r²SCAN+rVV10 was off by 0.33 eV on average (98% of their mean size), and too low in each. On the same structures the error was 0.26 eV (77%) in HSE06-D3(BJ), 0.21 eV (62%) in rev-vdW-DF2, 0.19 eV (57%) in RPBE. An apparent activation energy of sticking is only a rough measure of the saddle's energy from the gas. RPBE has no dispersion term, so can put a state that dispersion binds, as it does a large adsorbed molecule, far too high. The methods' agreement is therefore also counted without it."], "members": [{"member": "AsH₃(g) → AsH₂* + H*", "r²SCAN+rVV10": 0.74, "HSE06-D3(BJ)": 0.84, "rev-vdW-DF2": 0.74, "RPBE": 0.73}, {"member": "BH₃(g) → BH₂* + H*", "note": "In its lowest product a fragment is also bonded to a further atom of the surface, and other members may have missed such a form.", "r²SCAN+rVV10": 0.12, "HSE06-D3(BJ)": 0.13, "rev-vdW-DF2": 0.16, "RPBE": 0.17}, {"member": "GeH₄(g) → GeH₃* + H*", "r²SCAN+rVV10": 0.61, "HSE06-D3(BJ)": 0.67, "rev-vdW-DF2": 0.68, "RPBE": 0.71}, {"member": "PH₃(g) → PH₂* + H*", "r²SCAN+rVV10": 0.9, "HSE06-D3(BJ)": 1.02, "rev-vdW-DF2": 0.91, "RPBE": 0.89}, {"member": "SiH₂Cl₂(g) → SiHCl₂* + H*", "r²SCAN+rVV10": 0.58, "HSE06-D3(BJ)": 0.64, "rev-vdW-DF2": 0.64, "RPBE": 0.65}, {"member": "SiH₃CH₃(g) → SiH₂CH₃* + H*", "r²SCAN+rVV10": 0.61, "HSE06-D3(BJ)": 0.69, "rev-vdW-DF2": 0.71, "RPBE": 0.61}, {"member": "SiH₄(g) → SiH₃* + H*", "r²SCAN+rVV10": 0.62, "HSE06-D3(BJ)": 0.74, "rev-vdW-DF2": 0.76, "RPBE": 0.62}, {"member": "Si₂H₆(g) → Si₂H₅* + H*", "r²SCAN+rVV10": 0.5, "HSE06-D3(BJ)": 0.58, "rev-vdW-DF2": 0.61, "RPBE": 0.54}], "agreement": {"margin": 0.03, "all methods but RPBE": {"on_each_member's_sign": {"agree": 8, "disagree": 0}, "on_each_pair's_order": {"agree": 20, "disagree": 0, "too_close_to_tell": 8}}, "all methods": {"on_each_member's_sign": {"agree": 8, "disagree": 0}, "on_each_pair's_order": {"agree": 18, "disagree": 2, "too_close_to_tell": 8}}, "HSE06-D3(BJ) against r²SCAN+rVV10": {"on_each_member's_sign": {"agree": 8, "disagree": 0}, "on_each_pair's_order": {"agree": 23, "disagree": 0, "too_close_to_tell": 5}, "mean_difference": 0.0788, "mean_absolute_difference_as_percent_of_the_mean_size": 13.5, "mean_absolute_difference_in_changes_between_members_as_percent_of_their_mean_size": 17.6}, "rev-vdW-DF2 against r²SCAN+rVV10": {"on_each_member's_sign": {"agree": 8, "disagree": 0}, "on_each_pair's_order": {"agree": 20, "disagree": 0, "too_close_to_tell": 8}, "mean_difference": 0.0663, "mean_absolute_difference_as_percent_of_the_mean_size": 11.3, "mean_absolute_difference_in_changes_between_members_as_percent_of_their_mean_size": 24.6}, "RPBE against r²SCAN+rVV10": {"on_each_member's_sign": {"agree": 8, "disagree": 0}, "on_each_pair's_order": {"agree": 21, "disagree": 0, "too_close_to_tell": 7}, "mean_difference": 0.03, "mean_absolute_difference_as_percent_of_the_mean_size": 6.0, "mean_absolute_difference_in_changes_between_members_as_percent_of_their_mean_size": 20.1}}}, {"quantity": "the largest rise on the whole way from the reactants to the products, any desorption included, in eV", "methods_and_checks": ["Plane-wave PAW DFT on slabs in the DFT code, with no zero-point terms. A learned potential proposed the structures, r²SCAN+rVV10 converged them, and any other method is a single point on those. This sort of step missed our check against measurements. Against 3 measured activation energies of hydrides' and HCl's sticking on Si(001) and Ge(001), with zero-point terms added and the lowest of our mechanisms for each, r²SCAN+rVV10 was off by 0.33 eV on average (98% of their mean size), and too low in each. On the same structures the error was 0.26 eV (77%) in HSE06-D3(BJ), 0.21 eV (62%) in rev-vdW-DF2, 0.19 eV (57%) in RPBE. An apparent activation energy of sticking is only a rough measure of the saddle's energy from the gas. RPBE has no dispersion term, so can put a state that dispersion binds, as it does a large adsorbed molecule, far too high. The methods' agreement is therefore also counted without it."], "members": [{"member": "AsH₃(g) → AsH₂* + H*", "r²SCAN+rVV10": 0.74, "HSE06-D3(BJ)": 0.84, "rev-vdW-DF2": 0.74, "RPBE": 0.73}, {"member": "BH₃(g) → BH₂* + H*", "note": "In its lowest product a fragment is also bonded to a further atom of the surface, and other members may have missed such a form.", "r²SCAN+rVV10": 0.12, "HSE06-D3(BJ)": 0.13, "rev-vdW-DF2": 0.16, "RPBE": 0.17}, {"member": "GeH₄(g) → GeH₃* + H*", "r²SCAN+rVV10": 0.61, "HSE06-D3(BJ)": 0.67, "rev-vdW-DF2": 0.68, "RPBE": 0.74}, {"member": "PH₃(g) → PH₂* + H*", "r²SCAN+rVV10": 0.9, "HSE06-D3(BJ)": 1.02, "rev-vdW-DF2": 0.91, "RPBE": 0.89}, {"member": "SiH₂Cl₂(g) → SiHCl₂* + H*", "r²SCAN+rVV10": 0.58, "HSE06-D3(BJ)": 0.64, "rev-vdW-DF2": 0.64, "RPBE": 0.8}, {"member": "SiH₃CH₃(g) → SiH₂CH₃* + H*", "r²SCAN+rVV10": 0.61, "HSE06-D3(BJ)": 0.69, "rev-vdW-DF2": 0.71, "RPBE": 0.76}, {"member": "SiH₄(g) → SiH₃* + H*", "r²SCAN+rVV10": 0.62, "HSE06-D3(BJ)": 0.74, "rev-vdW-DF2": 0.76, "RPBE": 0.75}, {"member": "Si₂H₆(g) → Si₂H₅* + H*", "r²SCAN+rVV10": 0.5, "HSE06-D3(BJ)": 0.58, "rev-vdW-DF2": 0.61, "RPBE": 0.73}], "agreement": {"margin": 0.03, "all methods but RPBE": {"on_each_member's_sign": {"agree": 8, "disagree": 0}, "on_each_pair's_order": {"agree": 20, "disagree": 0, "too_close_to_tell": 8}}, "all methods": {"on_each_member's_sign": {"agree": 8, "disagree": 0}, "on_each_pair's_order": {"agree": 13, "disagree": 4, "too_close_to_tell": 11}}, "HSE06-D3(BJ) against r²SCAN+rVV10": {"on_each_member's_sign": {"agree": 8, "disagree": 0}, "on_each_pair's_order": {"agree": 23, "disagree": 0, "too_close_to_tell": 5}, "mean_difference": 0.0788, "mean_absolute_difference_as_percent_of_the_mean_size": 13.5, "mean_absolute_difference_in_changes_between_members_as_percent_of_their_mean_size": 17.6}, "rev-vdW-DF2 against r²SCAN+rVV10": {"on_each_member's_sign": {"agree": 8, "disagree": 0}, "on_each_pair's_order": {"agree": 20, "disagree": 0, "too_close_to_tell": 8}, "mean_difference": 0.0663, "mean_absolute_difference_as_percent_of_the_mean_size": 11.3, "mean_absolute_difference_in_changes_between_members_as_percent_of_their_mean_size": 24.6}, "RPBE against r²SCAN+rVV10": {"on_each_member's_sign": {"agree": 8, "disagree": 0}, "on_each_pair's_order": {"agree": 14, "disagree": 2, "too_close_to_tell": 12}, "mean_difference": 0.111, "mean_absolute_difference_as_percent_of_the_mean_size": 19.9, "mean_absolute_difference_in_changes_between_members_as_percent_of_their_mean_size": 46.2}}}, {"quantity": "the saddle's energy from the gas, in eV", "methods_and_checks": ["Plane-wave PAW DFT on slabs in the DFT code, with no zero-point terms. A learned potential proposed the structures, r²SCAN+rVV10 converged them, and any other method is a single point on those. This sort of step missed our check against measurements. Against 3 measured activation energies of hydrides' and HCl's sticking on Si(001) and Ge(001), with zero-point terms added and the lowest of our mechanisms for each, r²SCAN+rVV10 was off by 0.33 eV on average (98% of their mean size), and too low in each. On the same structures the error was 0.26 eV (77%) in HSE06-D3(BJ), 0.21 eV (62%) in rev-vdW-DF2, 0.19 eV (57%) in RPBE. An apparent activation energy of sticking is only a rough measure of the saddle's energy from the gas. RPBE has no dispersion term, so can put a state that dispersion binds, as it does a large adsorbed molecule, far too high. The methods' agreement is therefore also counted without it."], "members": [{"member": "AsH₃(g) → AsH₂* + H*", "r²SCAN+rVV10": -0.12, "HSE06-D3(BJ)": -0.18, "rev-vdW-DF2": 0.06, "RPBE": 0.5}, {"member": "BH₃(g) → BH₂* + H*", "note": "In its lowest product a fragment is also bonded to a further atom of the surface, and other members may have missed such a form.", "r²SCAN+rVV10": -1.39, "HSE06-D3(BJ)": -1.36, "rev-vdW-DF2": -1.11, "RPBE": -0.77}, {"member": "GeH₄(g) → GeH₃* + H*", "r²SCAN+rVV10": 0.23, "HSE06-D3(BJ)": 0.21, "rev-vdW-DF2": 0.35, "RPBE": 0.74}, {"member": "PH₃(g) → PH₂* + H*", "r²SCAN+rVV10": -0.19, "HSE06-D3(BJ)": -0.17, "rev-vdW-DF2": 0.02, "RPBE": 0.45}, {"member": "SiH₂Cl₂(g) → SiHCl₂* + H*", "r²SCAN+rVV10": 0.1, "HSE06-D3(BJ)": 0.02, "rev-vdW-DF2": 0.2, "RPBE": 0.8}, {"member": "SiH₃CH₃(g) → SiH₂CH₃* + H*", "r²SCAN+rVV10": 0.09, "HSE06-D3(BJ)": 0.06, "rev-vdW-DF2": 0.27, "RPBE": 0.76}, {"member": "SiH₄(g) → SiH₃* + H*", "r²SCAN+rVV10": 0.2, "HSE06-D3(BJ)": 0.19, "rev-vdW-DF2": 0.37, "RPBE": 0.75}, {"member": "Si₂H₆(g) → Si₂H₅* + H*", "r²SCAN+rVV10": -0.07, "HSE06-D3(BJ)": -0.16, "rev-vdW-DF2": 0.09, "RPBE": 0.73}], "agreement": {"margin": 0.03, "all methods but RPBE": {"on_each_member's_sign": {"agree": 4, "disagree": 2, "too_close_to_tell": 2}, "on_each_pair's_order": {"agree": 23, "disagree": 0, "too_close_to_tell": 5}}, "all methods": {"on_each_member's_sign": {"agree": 4, "disagree": 3, "too_close_to_tell": 1}, "on_each_pair's_order": {"agree": 16, "disagree": 3, "too_close_to_tell": 9}}, "HSE06-D3(BJ) against r²SCAN+rVV10": {"on_each_member's_sign": {"agree": 7, "disagree": 0, "too_close_to_tell": 1}, "on_each_pair's_order": {"agree": 23, "disagree": 0, "too_close_to_tell": 5}, "mean_difference": -0.03, "mean_absolute_difference_as_percent_of_the_mean_size": 14.2, "mean_absolute_difference_in_changes_between_members_as_percent_of_their_mean_size": 10.6}, "rev-vdW-DF2 against r²SCAN+rVV10": {"on_each_member's_sign": {"agree": 5, "disagree": 2, "too_close_to_tell": 1}, "on_each_pair's_order": {"agree": 25, "disagree": 0, "too_close_to_tell": 3}, "mean_difference": 0.175, "mean_absolute_difference_as_percent_of_the_mean_size": 58.6, "mean_absolute_difference_in_changes_between_members_as_percent_of_their_mean_size": 12.6}, "RPBE against r²SCAN+rVV10": {"on_each_member's_sign": {"agree": 5, "disagree": 3}, "on_each_pair's_order": {"agree": 19, "disagree": 2, "too_close_to_tell": 7}, "mean_difference": 0.639, "mean_absolute_difference_as_percent_of_the_mean_size": 213.8, "mean_absolute_difference_in_changes_between_members_as_percent_of_their_mean_size": 20.9}}}, {"quantity": "the adsorption energy, in eV", "methods_and_checks": ["Plane-wave PAW DFT on slabs in the DFT code, with no zero-point terms. A learned potential proposed the structures, r²SCAN+rVV10 converged them, and any other method is a single point on those. This sort of step missed our check against measurements. Against 3 measured activation energies of hydrides' and HCl's sticking on Si(001) and Ge(001), with zero-point terms added and the lowest of our mechanisms for each, r²SCAN+rVV10 was off by 0.33 eV on average (98% of their mean size), and too low in each. On the same structures the error was 0.26 eV (77%) in HSE06-D3(BJ), 0.21 eV (62%) in rev-vdW-DF2, 0.19 eV (57%) in RPBE. An apparent activation energy of sticking is only a rough measure of the saddle's energy from the gas. RPBE has no dispersion term, so can put a state that dispersion binds, as it does a large adsorbed molecule, far too high. The methods' agreement is therefore also counted without it."], "members": [{"member": "AsH₃(g) → AsH₂* + H*", "r²SCAN+rVV10": -0.86, "HSE06-D3(BJ)": -1.03, "rev-vdW-DF2": -0.68, "RPBE": -0.23}, {"member": "BH₃(g) → BH₂* + H*", "note": "In its lowest product a fragment is also bonded to a further atom of the surface, and other members may have missed such a form.", "r²SCAN+rVV10": -1.52, "HSE06-D3(BJ)": -1.5, "rev-vdW-DF2": -1.27, "RPBE": -0.93}, {"member": "GeH₄(g) → GeH₃* + H*", "r²SCAN+rVV10": -0.38, "HSE06-D3(BJ)": -0.46, "rev-vdW-DF2": -0.33, "RPBE": 0.03}, {"member": "PH₃(g) → PH₂* + H*", "r²SCAN+rVV10": -1.08, "HSE06-D3(BJ)": -1.19, "rev-vdW-DF2": -0.89, "RPBE": -0.43}, {"member": "SiH₂Cl₂(g) → SiHCl₂* + H*", "r²SCAN+rVV10": -0.47, "HSE06-D3(BJ)": -0.62, "rev-vdW-DF2": -0.44, "RPBE": 0.16}, {"member": "SiH₃CH₃(g) → SiH₂CH₃* + H*", "r²SCAN+rVV10": -0.52, "HSE06-D3(BJ)": -0.63, "rev-vdW-DF2": -0.45, "RPBE": 0.15}, {"member": "SiH₄(g) → SiH₃* + H*", "r²SCAN+rVV10": -0.42, "HSE06-D3(BJ)": -0.55, "rev-vdW-DF2": -0.39, "RPBE": 0.13}, {"member": "Si₂H₆(g) → Si₂H₅* + H*", "r²SCAN+rVV10": -0.57, "HSE06-D3(BJ)": -0.75, "rev-vdW-DF2": -0.52, "RPBE": 0.2}], "agreement": {"margin": 0.03, "all methods but RPBE": {"on_each_member's_sign": {"agree": 8, "disagree": 0}, "on_each_pair's_order": {"agree": 27, "disagree": 0, "too_close_to_tell": 1}}, "all methods": {"on_each_member's_sign": {"agree": 3, "disagree": 4, "too_close_to_tell": 1}, "on_each_pair's_order": {"agree": 18, "disagree": 7, "too_close_to_tell": 3}}, "HSE06-D3(BJ) against r²SCAN+rVV10": {"on_each_member's_sign": {"agree": 8, "disagree": 0}, "on_each_pair's_order": {"agree": 27, "disagree": 0, "too_close_to_tell": 1}, "mean_difference": -0.114, "mean_absolute_difference_as_percent_of_the_mean_size": 16.3, "mean_absolute_difference_in_changes_between_members_as_percent_of_their_mean_size": 15.9}, "rev-vdW-DF2 against r²SCAN+rVV10": {"on_each_member's_sign": {"agree": 8, "disagree": 0}, "on_each_pair's_order": {"agree": 27, "disagree": 0, "too_close_to_tell": 1}, "mean_difference": 0.106, "mean_absolute_difference_as_percent_of_the_mean_size": 14.6, "mean_absolute_difference_in_changes_between_members_as_percent_of_their_mean_size": 22.0}, "RPBE against r²SCAN+rVV10": {"on_each_member's_sign": {"agree": 3, "disagree": 4, "too_close_to_tell": 1}, "on_each_pair's_order": {"agree": 18, "disagree": 7, "too_close_to_tell": 3}, "mean_difference": 0.613, "mean_absolute_difference_as_percent_of_the_mean_size": 84.2, "mean_absolute_difference_in_changes_between_members_as_percent_of_their_mean_size": 26.4}}}, {"quantity": "the reaction energy, in eV", "methods_and_checks": ["Plane-wave PAW DFT on slabs in the DFT code, with no zero-point terms. A learned potential proposed the structures, r²SCAN+rVV10 converged them, and any other method is a single point on those. This sort of step missed our check against measurements. Against 3 measured activation energies of hydrides' and HCl's sticking on Si(001) and Ge(001), with zero-point terms added and the lowest of our mechanisms for each, r²SCAN+rVV10 was off by 0.33 eV on average (98% of their mean size), and too low in each. On the same structures the error was 0.26 eV (77%) in HSE06-D3(BJ), 0.21 eV (62%) in rev-vdW-DF2, 0.19 eV (57%) in RPBE. An apparent activation energy of sticking is only a rough measure of the saddle's energy from the gas. RPBE has no dispersion term, so can put a state that dispersion binds, as it does a large adsorbed molecule, far too high. The methods' agreement is therefore also counted without it."], "members": [{"member": "AsH₃(g) → AsH₂* + H*", "r²SCAN+rVV10": -1.79, "HSE06-D3(BJ)": -1.9, "rev-vdW-DF2": -1.49, "RPBE": -1.04}, {"member": "BH₃(g) → BH₂* + H*", "note": "In its lowest product a fragment is also bonded to a further atom of the surface, and other members may have missed such a form.", "r²SCAN+rVV10": -1.82, "HSE06-D3(BJ)": -1.77, "rev-vdW-DF2": -1.56, "RPBE": -1.14}, {"member": "GeH₄(g) → GeH₃* + H*", "r²SCAN+rVV10": -1.73, "HSE06-D3(BJ)": -1.81, "rev-vdW-DF2": -1.43, "RPBE": -1.03}, {"member": "PH₃(g) → PH₂* + H*", "r²SCAN+rVV10": -1.6, "HSE06-D3(BJ)": -1.67, "rev-vdW-DF2": -1.29, "RPBE": -0.88}, {"member": "SiH₂Cl₂(g) → SiHCl₂* + H*", "r²SCAN+rVV10": -1.8, "HSE06-D3(BJ)": -1.97, "rev-vdW-DF2": -1.51, "RPBE": -0.78}, {"member": "SiH₃CH₃(g) → SiH₂CH₃* + H*", "r²SCAN+rVV10": -1.68, "HSE06-D3(BJ)": -1.77, "rev-vdW-DF2": -1.36, "RPBE": -0.86}, {"member": "SiH₄(g) → SiH₃* + H*", "r²SCAN+rVV10": -1.59, "HSE06-D3(BJ)": -1.67, "rev-vdW-DF2": -1.28, "RPBE": -0.91}, {"member": "Si₂H₆(g) → Si₂H₅* + H*", "r²SCAN+rVV10": -1.84, "HSE06-D3(BJ)": -2.01, "rev-vdW-DF2": -1.51, "RPBE": -0.78}], "agreement": {"margin": 0.03, "all methods but RPBE": {"on_each_member's_sign": {"agree": 8, "disagree": 0}, "on_each_pair's_order": {"agree": 19, "disagree": 4, "too_close_to_tell": 5}}, "all methods": {"on_each_member's_sign": {"agree": 8, "disagree": 0}, "on_each_pair's_order": {"agree": 8, "disagree": 15, "too_close_to_tell": 5}}, "HSE06-D3(BJ) against r²SCAN+rVV10": {"on_each_member's_sign": {"agree": 8, "disagree": 0}, "on_each_pair's_order": {"agree": 21, "disagree": 1, "too_close_to_tell": 6}, "mean_difference": -0.09, "mean_absolute_difference_as_percent_of_the_mean_size": 5.9, "mean_absolute_difference_in_changes_between_members_as_percent_of_their_mean_size": 65.4}, "rev-vdW-DF2 against r²SCAN+rVV10": {"on_each_member's_sign": {"agree": 8, "disagree": 0}, "on_each_pair's_order": {"agree": 21, "disagree": 0, "too_close_to_tell": 7}, "mean_difference": 0.302, "mean_absolute_difference_as_percent_of_the_mean_size": 17.5, "mean_absolute_difference_in_changes_between_members_as_percent_of_their_mean_size": 20.8}, "RPBE against r²SCAN+rVV10": {"on_each_member's_sign": {"agree": 8, "disagree": 0}, "on_each_pair's_order": {"agree": 10, "disagree": 10, "too_close_to_tell": 8}, "mean_difference": 0.804, "mean_absolute_difference_as_percent_of_the_mean_size": 46.4, "mean_absolute_difference_in_changes_between_members_as_percent_of_their_mean_size": 145.3}}}]}